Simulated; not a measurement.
{"formula": "MnNi4Zn3", "space_group": "R-3m", "property": "optical response and colour of a metal", "method": {"name": "r²SCAN", "program": "dft", "known_error": "In our tests on 21 metals, its reflectance near 633 nm missed the measured one by 4 percentage points in the median, but by 19 to 28 in copper, TiN and AuAl₂, and in an earlier test by 38 in VN."}, "notes": ["The spectrum is that of independent particles, without local fields or spin–orbit coupling. The free electrons' damping isn't calculated, but taken as 0.1 eV. The transitions between bands are smeared by 0.1 eV, and their lifetimes, which would smooth peaks and dips, are left out.", "A reflectance is a flat surface's at normal incidence, and the colour is that of its mirror reflection in daylight. They and ε are means over polarisations. The film is free-standing and has that mean ε, and the sunlight is AM1.5G. The sphere is far smaller than the wavelength, and a value for a range is a mean over photon energy.", "These are the figures of the magnetic order that is given, and can change much with that order. The plasma energy and colour can be far off if the moments are false.", "The lowest plasmon is taken as the first energy at which ε₁ rises through zero with an ε₂ under 2, or under 5 if that zero is sharp. The strongest peak of energy loss can lie far higher. Over 8 eV ε₁ often grazes zero, so the plasmon can be many eV wide, and another zero could have counted. Its energy hasn't been tested against measurement.", "The remaining notes are on the crystal's structure and ground state.", "r²SCAN can give a metal moments that are too large, or that the real one lacks, and can choose the wrong order."], "structure": {"cell": {"a": 4.051, "c": 19.844}, "sites": [["Mn", "3a", 0, 0, 0], ["Ni", "6c", 0, 0, 0.1257], ["Ni", "6c", 0, 0, 0.376], ["Zn", "3b", 0, 0, 0.5], ["Zn", "6c", 0, 0, 0.2511]], "relaxed_in": "r²SCAN", "starting_structure": "a calculated one from the Alexandria database"}, "values": {"unscreened_plasma_energy_of_free_electrons_eV": 5.96, "least_unscreened_plasma_energy_over_polarisations_eV": 5.71, "polarisation_of_plasmon_and_onset": "none, as they are those of the mean ε", "lowest_plasmon_eV": 14.38, "interband_onset_eV": null, "reflectance_percent": {"450 nm": 46, "550 nm": 55, "633 nm": 57, "650 nm": 57}, "permittivity_at_633_nm": {"ε1": -4.7, "ε2": 16}, "interband_ε2": {"0.5 eV": 38, "0.75 eV": 23, "1 eV": 17, "1.25 eV": 17, "1.5 eV": 18, "2 eV": 16, "3 eV": 11, "5 eV": 6.8}, "plasmonic_quality_−ε1/ε2_at_633_nm": 0.28, "colour_CIELAB": {"L*": 79, "a*": -1, "b*": 8, "C*": 8}, "sunlight_absorbed_by_an_opaque_piece_percent": 38, "daylight_through_a_10_nm_film_percent": 30, "width_of_hyperbolic_range_eV": 0.0, "absorption_of_a_small_sphere_in_water_um2_per_um3": {"400 to 700 nm": 20, "700 to 1350 nm": 6.5}, "mean_interband_ε2_from_800_to_2500_nm": 21}, "ground_state": {"method": "r²SCAN", "program": "dft", "energy_above_hull_meV_per_atom": 16, "magnetic_order": "ferromagnetic"}, "notes_on_the_results": {"notes": ["The free electrons' plasma energy is 5.96 eV (6.1 across c and 5.7 along c). The mean ε₁ first rises through zero at 3.53 eV, but with an ε₂ of 10 that is too damped to count as a plasmon. The lowest zero that is sharp, or has little loss, is the plasmon at 14.38 eV.", "The mean ε₂ of the transitions between bands is already over 1 at 0.3 eV, the lowest energy that is looked at, so no onset is given. A clear window, in which it stays under 1 just above the plasmon, is looked for only where the plasmon lies under 5 eV.", "At 633 nm, depending on the polarisation, it reflects 59% across c and 52% along c, a contrast of 6 points by the unrounded values.", "The absorption of a small sphere of it in water has no strong, clear peak between 0.5 and 5 eV, but rises to 73 μm² per μm³ by 5 eV. The sphere's plasmon needs ε₁ near −3.5 and a small ε₂.", "From 3.05 eV to 3.42 eV, ε₁ is negative for one polarisation and positive for another, and that is the widest of several such stretches. But to count as hyperbolic it has to be larger in size than ε₂ in both, and no such range is 0.05 eV wide. Within that stretch it comes nearest at 3.24 eV, where ε is 0.66 + 10i across c and −1.8 + 11i along c."]}, "run_times": {"this_property": ["r²SCAN single point with independent-particle optics (8 atoms, 864 k-points, 122 bands, k·p interpolation between the k-points, spin-polarised): 4.0 min on 4 vCPUs (AMD EPYC)."]}}